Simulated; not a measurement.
{"formula": "VPt6Au", "space_group": "P4/mmm", "property": "altermagnetism and spin splitting", "method": {"name": "r²SCAN", "program": "dft", "known_error": "Its classing of a given order agreed with a second analysis for all 137 antiferromagnets in our tests, so it is as sure as the calculated order and structure."}, "notes": ["In the calculated order, spins are opposed in all of the V–V pairs at 3.92 Å and in none at 5.54 Å. The real crystal's pattern can be another.", "The values leave out spin–orbit coupling.", "The remaining notes are on the crystal's structure and ground state.", "r²SCAN can give a metal moments that are too large, or that the real one lacks, and can choose the wrong order."], "caution": "The crystal's structure or ground state is in some doubt; see the notes after the results.", "structure": {"cell": {"a": 3.918, "c": 7.937}, "sites": [["V", "1a", 0, 0, 0], ["Pt", "1c", 0.5, 0.5, 0], ["Pt", "1d", 0.5, 0.5, 0.5], ["Pt", "4i", 0, 0.5, 0.2362], ["Au", "1b", 0, 0, 0.5]], "relaxed_in": "r²SCAN", "starting_structure": "a calculated one from the Alexandria database"}, "values": {"is_altermagnet": false, "largest_spin_moment_within_a_sphere_μB": 1.17}, "ground_state": {"method": "r²SCAN", "program": "dft", "energy_above_hull_meV_per_atom": 17, "magnetic_order": "antiferromagnetic", "kind_of_order_is_decided_in_this_method": false}, "notes_on_the_results": {"notes": ["It isn't an altermagnet, since a translation takes one spin's atoms to the other's, which makes the two spins' bands the same at every k-point. None of the orders that were searched is one.", "The remaining notes are on the crystal's structure and ground state.", "The magnetic order is undecided, since the lowest states are too close to rank with confidence."]}}